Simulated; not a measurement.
{"formula": "BaTiGe3O9", "space_group": "P-6c2", "property": "spin–orbit splittings at the band edges", "method": {"name": "r²SCAN with spin–orbit coupling", "program": "dft", "known_error": "In our tests on 11 semiconductors with no atom heavier than tellurium, r²SCAN's split-off energies were typically 5% under the measured ones (in Carrier and Wei, arXiv:cond-mat/0403409), while its gaps are usually too narrow, and its spin splittings have had only one test against measurement (Sakano et al., arXiv:1205.3005)."}, "notes": ["The bands, and so the gap, were made self-consistent with spin–orbit coupling, with no atom moved.", "The remaining notes are on the crystal's structure and ground state.", "In a wide-gap oxide of Ti, V, Nb, Ta, Mo or W, the gap in r²SCAN is typically 0 to 15% below the measured edge of absorption, by our tests."], "structure": {"cell": {"a": 6.825, "c": 10.201}, "sites": [["Ba", "2a", 0, 0, 0], ["Ti", "2c", "1/3", "2/3", 0], ["Ge", "6k", 0.4448, 0.0329, 0.25], ["O", "6k", 0.3929, 0.2634, 0.25], ["O", "12l", 0.1088, 0.4199, 0.1078]], "relaxed_in": "r²SCAN", "starting_structure": "a calculated one from the Materials Project"}, "values": {"r²SCAN_gap_without_the_coupling_eV": 3.71, "r²SCAN_gap_with_the_coupling_eV": 3.7, "valence_top_at": "K", "conduction_bottom_at": "Γ", "valence_spin_splitting_meV": 7, "conduction_spin_splitting_meV": 0, "conduction_spin_splitting_coefficient_α_eV_Å": "under 0.05"}, "ground_state": {"method": "r²SCAN", "program": "dft", "energy_above_hull_meV_per_atom": 19, "magnetic_order": "none"}, "notes_on_the_results": {"notes": ["Without the coupling, neither edge is a threefold level that lies clear of the other bands, so no split-off energy is given.", "Spins at the valence edge: the band's two branches lie 7.1 meV apart. The edge is a valley away from the k-points at which time reversal makes them meet, so it has no linear coefficient.", "Spins at the conduction edge: the band's two branches lie within 1 meV of each other. Near Γ they have no splitting that is linear in k, or one with a coefficient under 0.05 eV Å."]}, "run_times": {"this_property": ["r²SCAN+SOC single point with band energies (28 atoms, 48 k-points, with a search for the band edges over many further k-points): 76 s on 16 vCPUs (AMD EPYC)."]}}